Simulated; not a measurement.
{"formula": "CaMgPt2Al2", "space_group": "P-3m1", "property": "optical response and colour of a metal", "method": {"name": "r²SCAN", "program": "dft", "known_error": "In our tests on 21 metals, its reflectance near 633 nm missed the measured one by 4 percentage points in the median, but by 19 to 28 in copper, TiN and AuAl₂, and in an earlier test by 38 in VN."}, "notes": ["The spectrum is that of independent particles, without local fields or spin–orbit coupling. The free electrons' damping isn't calculated, but taken as 0.1 eV. The transitions between bands are smeared by 0.1 eV, and their lifetimes, which would smooth peaks and dips, are left out.", "A reflectance is a flat surface's at normal incidence, and the colour is that of its mirror reflection in daylight. They and ε are means over polarisations. The film is free-standing and has that mean ε, and the sunlight is AM1.5G. The sphere is far smaller than the wavelength, and a value for a range is a mean over photon energy. The dip is the lowest clear local minimum from 390 to 750 nm, and its place is only rough.", "The lowest plasmon is taken as the first energy at which ε₁ rises through zero with an ε₂ under 2, or under 5 if that zero is sharp. The strongest peak of energy loss can lie far higher."], "structure": {"cell": {"a": 4.377, "c": 6.852}, "sites": [["Ca", "1a", 0, 0, 0], ["Mg", "1b", 0, 0, 0.5], ["Pt", "2d", "1/3", "2/3", 0.3019], ["Al", "2d", "1/3", "2/3", 0.687]], "relaxed_in": "r²SCAN", "starting_structure": "a calculated one from the Alexandria database"}, "values": {"unscreened_plasma_energy_of_free_electrons_eV": 5.91, "least_unscreened_plasma_energy_over_polarisations_eV": 4.36, "polarisation_of_plasmon_and_onset": "across c", "lowest_plasmon_eV": 2.79, "interband_onset_eV": null, "width_of_clear_window_above_plasmon_eV": 0.0, "reflectance_percent": {"450 nm": 34, "550 nm": 67, "633 nm": 61, "650 nm": 61}, "permittivity_at_633_nm": {"ε1": -6.2, "ε2": 13}, "dip_in_reflectance": {"wavelength_nm": 440, "reflectance_percent": 30}, "interband_ε2": {"0.5 eV": 53, "0.75 eV": 38, "1 eV": 20, "1.25 eV": 13, "1.5 eV": 9.9, "2 eV": 13, "3 eV": 9.1, "5 eV": 5.1}, "plasmonic_quality_−ε1/ε2_at_633_nm": 0.47, "colour_CIELAB": {"L*": 84, "a*": -11, "b*": 25, "C*": 27}, "sunlight_absorbed_by_an_opaque_piece_percent": 33, "daylight_through_a_10_nm_film_percent": 40, "width_of_hyperbolic_range_eV": 0.0, "absorption_of_a_small_sphere_in_water_um2_per_um3": {"400 to 700 nm": 28, "700 to 1350 nm": 4.6}, "mean_interband_ε2_from_800_to_2500_nm": 24}, "ground_state": {"method": "r²SCAN", "program": "dft", "energy_above_hull_meV_per_atom": 31, "magnetic_order": "none"}, "notes_on_the_results": {"notes": ["The free electrons' plasma energy is 5.91 eV (6.5 across c and 4.4 along c). The plasmon is given for light polarised across c, where the crystal conducts best. With the transitions between bands, the lowest plasmon lies at 2.79 eV, where that polarisation's ε₁ rises through zero and ε₂, with the free electrons' part, is 3.9. With such a loss a zero counts only if its width is under a fifth of its energy, and this one's width is 0.40 eV. By axis, the lowest plasmons are: 2.79 eV across c and 7.63 eV (a zero at 1.27 eV is too damped) along c.", "Up to 8 eV, the mean ε₂ of the transitions between bands has a local peak of 11 at 3.4 eV. For light polarised across c, the ε₂ of the transitions between bands is already over 1 at 0.3 eV, the lowest energy that is looked at, so no onset is given. It is over 1 at the plasmon, so no clear window, in which it would stay under 1, opens there.", "At 633 nm, by axis, ε is −9.6 + 11i across c and 0.67 + 17i along c. Depending on the polarisation, it reflects 66% across c and 51% along c, a contrast of 15 points.", "Between 0.5 and 5 eV, a small sphere of it in water absorbs with its most prominent peak at 2.62 eV, where its cross-section for each volume is 61 μm² per μm³ and ε is −3.2 + 3.4i for the polarisation that absorbs most. By 5 eV that cross-section has risen further, to 79. The sphere's plasmon needs ε₁ near −3.5 and a small ε₂.", "From 4.72 eV to 5.74 eV, ε₁ is negative for one polarisation and positive for another, and that is the widest of several such stretches. But to count as hyperbolic it has to be larger in size than ε₂ in both, and no such range is 0.05 eV wide. Within that stretch it comes nearest at 5.24 eV, where ε is −1.9 + 5.5i across c and 0.98 + 4.6i along c."]}, "run_times": {"this_property": ["r²SCAN single point with independent-particle optics (6 atoms, 700 k-points, 81 bands, k·p interpolation between the k-points): 45 s on 4 vCPUs (AMD EPYC)."]}}